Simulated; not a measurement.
{"step": "Al(CH3CH(CH2)CH3)2(EtCp)* → Al(CH3CH(CH2)CH3)(EtCp)* + CH3CH(CH2)CH3*", "abbreviations": {"CH3CH(CH2)CH3": "isobutyl, C4H9", "EtCp": "ethylcyclopentadienyl, C7H9"}, "face": "CoAl(110)", "about": "Part of a network of reactions for the thermal atomic layer deposition of CoAl on itself. The slab was cut from the crystal at rev-vdW-DF2's lattice (a = 2.839 Å), and is 6.2 Å thick, with its lowest 50% of atoms held and Al and Co outermost. It's the face that NiAl and RhAl have lowest in rev-vdW-DF2, and its surface energy is 5% above that of CoAl's own lowest, (210), at the middle of the film's range of chemical potentials. In rev-vdW-DF2's tests of this slab with Cl, CO and an adatom, a finer k-mesh than the energies' moved an energy of adsorption by up to 0.02 eV (0.8%), a wider cell (where the site was the same) by 0.006 eV (0.3%), and more held layers by 0.04 eV (1.9%), where the percentages are of those energies' mean size. The clean slab has no moment in rev-vdW-DF2, but r²SCAN+rVV10 has a magnetic state that is 41 meV an atom lower, which isn't used.", "method": "Plane-wave PAW DFT in our DFT code. rev-vdW-DF2 made the structures and vibrations, from starts that learned potentials proposed, and r²SCAN+rVV10, optB88-vdW and RPBE are single points on those structures. optB88-vdW is close kin to rev-vdW-DF2, so their agreement shows little, and RPBE has no dispersion, so it binds large fragments too weakly. A star marks what is adsorbed. Each fragment is alone in its cell on a clean face, where a film that grows is crowded and rough. Energies are electronic, with no zero-point energy unless they say so. The slab is Al56Co56, with its lowest 56 atoms held, in a cell of 1.60 nm² by 25 Å, with a dipole correction. Its k-mesh is 2×2 shifted for structures and 2×2 shifted for energies, which are extrapolated from a Gaussian smearing of 0.2 eV. Each energy had a search for lower electronic states. rev-vdW-DF2's also tested for a magnet, and the other methods have spin only where it found one. Wavenumbers are with the slab held still, so by the reduced mass the stretch of a bond to one of its atoms is too low, by up to about half where that atom is much the lighter. Reactants and products are each at their lowest found, and apart, from runs that aren't among those timed here. Free molecules and solids were relaxed in rev-vdW-DF2 too, in cells and meshes of their own, and each method has one cutoff for them and the slab. Atoms count as bonded within 1.22 times the sum of their covalent radii plus 0.1 Å, and hollows of different stacking aren't told apart.", "search": "The learned potential PET-MAD began 18 scans and 40 guesses with the bonds half made, and refined the lowest, which it also tried at 24 other places. Another learned potential climbed from 32 copies of the lowest tops. A second search began from a low pose of Al(CH3CH(CH2)CH3)2(EtCp)* that DFT had relaxed. DFT tried 5 of the lowest paths, and a lower one may exist. Moves between sites and conformers are taken to be faster than the step. One calculator jumped between all these structures, which is the likely cause of any warning on its trajectory's energy.", "known_errors": ["Against 15 barriers of small molecules on Ru, Rh, Ir and NiAl, derived from measurements (three are those of functionals that match molecular beams, one of them RPBE), the mean absolute error was 0.41 eV (46% of the mean size) in rev-vdW-DF2, 0.50 (55%) in r²SCAN+rVV10, 0.35 (39%) in optB88-vdW and 0.16 (18%) in RPBE. On average rev-vdW-DF2 put the 7 from the gas 0.56 eV (77%) too low, the 5 splittings on the surface 0.29 eV (31%) too low and the 3 recombinations 0.28 eV (22%) too high. In rev-vdW-DF2, 29 differences between them of over 0.2 eV (0.87 on average) were 58% off, and 86% had the right sign. So rev-vdW-DF2 missed our pass mark (0.2 eV and 25%, with differences under 50% off and 85% right in sign). RPBE met it. Trends between faces are barely tested. No measured case had a halogen, a precursor or a large ligand, or was on Mo or a silicide.", "In all 26 whole reactions that were checked against tabulated enthalpies (of metal halides, carbonyls and RuO₄), all four methods put the way from the gaseous precursor to the film too far uphill, by a mean 1.6 to 1.9 eV a molecule (47% to 57% of the mean size). Their spread doesn't show this error, and how it's shared among the steps is unknown.", "A random 162 steps were searched again on PET-MAD alone, about three times as hard and from another seed. In rev-vdW-DF2 its top was over 0.1 eV lower (about 14% of a typical barrier) in 24, and that much higher in 11. Only 10 of the lower ones were converged saddles that lead to the products, and those were at most 0.5 eV lower.", "As a test of the program alone, VASP made r²SCAN+rVV10 single points on the same structures for 1099 steps of smaller fragments without spin. Its barriers differed from our DFT code's by a mean 0.004 eV (0.6% of their mean size), and by at most 0.03."], "outcome": "The top is a saddle that was converged on DFT's forces, with a negative curvature along its mode. DFT relaxations from its two sides gave the structures before and after it. Those could stop at 0.05 eV/Å, so either may be a shelf and no true minimum.", "top_above_the_reactants_eV": {"rev-vdW-DF2": 0.16, "r²SCAN+rVV10": 0.18, "optB88-vdW": 0.18, "RPBE": 0.11, "range": "0.07 eV, 44% of their mean size (0.02 eV without RPBE)"}, "top_above_the_free_molecule_eV": {"rev-vdW-DF2": -3.15, "r²SCAN+rVV10": -3.66, "optB88-vdW": -2.89, "RPBE": -0.14, "range": "3.52 eV, 143% of their mean size (0.77 eV without RPBE)", "signs": "agree"}, "reaction_energy_eV": {"rev-vdW-DF2": -0.36, "r²SCAN+rVV10": -0.37, "optB88-vdW": -0.3, "RPBE": -0.82, "range": "0.52 eV, 112% of their mean size (0.07 eV without RPBE)", "signs": "agree"}, "rates": {"about": "By transition-state theory, at kT/h over the highest in free energy of the top and the two sides, with no tunnelling, diffusion or count of equivalent paths. Where two fragments meet, a constant is per site, and is to be multiplied by both coverages. The adsorbate's atoms vibrate harmonically on a rigid slab, with imaginary modes and those under 50 cm⁻¹ raised to that, which understates the entropy of what is loosely bound.", "°C": [200, 300, 400], "forward": {"rev-vdW-DF2_zero_point_change_to_the_top_eV": -0.04, "rev-vdW-DF2_prefactor_over_the_top_at_300_°C_per_s": "8.6e+12", "log10_rate_constant_per_s": {"rev-vdW-DF2": [11.7, 12.0, 12.1], "r²SCAN+rVV10": [11.4, 11.7, 12.0], "optB88-vdW": [11.4, 11.7, 12.0], "RPBE": [12.2, 12.4, 12.5], "range": [0.8, 0.7, 0.5], "range_without_RPBE": [0.3, 0.3, 0.1]}}, "backward": {"rev-vdW-DF2_zero_point_change_to_the_top_eV": -0.03, "rev-vdW-DF2_prefactor_over_the_top_at_300_°C_per_s": "7.2e+11", "log10_rate_constant_per_s": {"rev-vdW-DF2": [6.7, 7.6, 8.3], "r²SCAN+rVV10": [6.3, 7.3, 8.0], "optB88-vdW": [7.1, 7.9, 8.5], "RPBE": [2.3, 3.9, 5.1], "range": [4.8, 4.0, 3.4], "range_without_RPBE": [0.8, 0.6, 0.5]}}, "from_the_gas": {"about": "Of an ideal gas that is trapped at every collision, and then either leaves or takes this step, on 15 sites a nm².", "collisions_per_site_and_s_at_10_Pa": [5300.0, 4800.0, 4400.0], "log10_chance_per_collision": {"rev-vdW-DF2": [0.0, 0.0, 0.0], "r²SCAN+rVV10": [0.0, 0.0, 0.0], "optB88-vdW": [0.0, 0.0, 0.0], "RPBE": [-6.1, -6.5, -6.8], "range": [6.1, 6.5, 6.8], "range_without_RPBE": [0.0, 0.0, 0.0]}}}, "in_rev-vdW-DF2": {"apart": {"Al(CH3CH(CH2)CH3)2(EtCp)*": "Al to 2 Al and 2 Co; C to 1 Co (×3); H to 1 Co; C to 1 Al; C to 1 Al and 1 Co (×2)", "Al(CH3CH(CH2)CH3)(EtCp)*": "Al to 2 Al and 2 Co; C to 1 Co (×2); C to 1 Al and 1 Co (×2); C to 1 Al", "CH3CH(CH2)CH3*": "C to 1 Al and 2 Co"}, "along_the_path": {"before": {"eV_against_the_top_on_the_structures_mesh": -0.15, "parting_Al1–C15_Å": 2.52, "bonded": "Al to 2 Al and 2 Co; C to 1 Co (×3); H to 1 Co; C to 1 Al; C to 1 Al and 1 Co (×2)"}, "top": {"eV_against_the_top_on_the_structures_mesh": 0.0, "parting_Al1–C15_Å": 3.28, "bonded": "Al to 2 Al and 2 Co; C to 1 Al and 1 Co (×3); H to 1 Co; C to 1 Co (×2); C to 1 Al"}, "after": {"eV_against_the_top_on_the_structures_mesh": -0.07, "parting_Al1–C15_Å": 3.56, "bonded": "Al to 2 Al and 2 Co; C to 1 Al and 2 Co; C to 1 Co (×3); H to 1 Co; C to 1 Al; C to 1 Al and 1 Co (×2)"}}, "at_the_top": {"bonds_to_the_slab_Å": {"Al1–Co(s)": [2.28, 2.83], "Al1–Al(s)": [2.59, 3.05], "C15–Co(s)": [2.18], "C15–Al(s)": [2.35], "H19–Co(s)": [1.76], "C35–Co(s)": [2.11], "C36–Al(s)": [2.29], "C38–Co(s)": [2.06], "C40–Co(s)": [2.08], "C40–Al(s)": [2.45], "C42–Co(s)": [2.08], "C42–Al(s)": [2.48]}, "own_bonds_Å": {"Al1–C2": 1.99, "C2–C5": 1.54, "C5–C7": 1.53, "C5–C11": 1.53, "C15–C18": 1.55, "C18–H19": 1.16, "C18–C20": 1.53, "C18–C24": 1.53, "C28–C32": 1.52, "C32–C35": 1.52, "Al1–C36": 2.2, "C35–C36": 1.53, "C36–C38": 1.52, "C38–C40": 1.45, "C35–C42": 1.45, "C40–C42": 1.5}, "bader_charge_e": -0.83, "bader_charges_e": {"Al1": 1.86, "C2": -0.67, "C5": 0.09, "C7": 0.03, "C11": 0.02, "C15": -0.43, "C18": 0.02, "C20": 0.02, "C24": 0.01, "C28": 0.02, "C32": 0.05, "C35": -0.15, "C36": -0.7, "C38": -0.2, "C40": -0.27, "C42": -0.26}, "work_function_eV": {"clean": 5.01, "with_it": 4.04}, "d_band_centre_of_the_bonded_atoms_when_clean_eV": -0.72, "largest_move_of_a_slab_atom_Å": 0.22, "wavenumbers_cm-1": "69i 25 42 70 73 76 89 98 110 115 132 138 148 158 179 202 203 212 227 239 242 250 274 278 281 310 327 352 361 372 394 400 426 428 438 521 522 562 601 622 645 724 749 793 801 810 832 850 861 895 895 914 929 936 939 940 950 958 971 993 1001 1009 1034 1042 1049 1051 1081 1104 1130 1137 1149 1151 1155 1170 1183 1222 1238 1250 1276 1301 1303 1305 1330 1337 1339 1340 1344 1361 1362 1369 1381 1417 1419 1421 1425 1426 1432 1433 1441 1445 1449 1474 2224 2683 2827 2841 2852 2858 2860 2874 2879 2909 2909 2915 2921 2925 2959 2963 2970 2984 2989 2989 2994 2997 2997 3006 3019 3029 3074", "structure_Å": "Al1 0.00 0.00 1.84; C2 -0.24 0.72 3.68; H3 0.79 0.66 4.08; H4 -0.84 0.04 4.31; C5 -0.76 2.16 3.83; H6 -0.32 2.79 3.02; C7 -0.32 2.77 5.17; H8 -0.68 3.81 5.26; H9 -0.72 2.19 6.01; H10 0.78 2.78 5.26; C11 -2.28 2.22 3.69; H12 -2.65 3.25 3.80; H13 -2.62 1.87 2.70; H14 -2.76 1.60 4.46; C15 -3.10 -1.06 1.79; H16 -3.53 -0.09 2.14; H17 -2.13 -1.10 2.31; C18 -3.99 -2.18 2.37; H19 -4.53 -2.84 1.58; C20 -3.22 -3.19 3.22; H21 -3.89 -3.96 3.63; H22 -2.45 -3.71 2.63; H23 -2.73 -2.68 4.06; C24 -5.15 -1.59 3.19; H25 -5.73 -0.85 2.60; H26 -5.84 -2.38 3.52; H27 -4.75 -1.07 4.07; C28 4.71 -1.22 2.84; H29 5.08 -2.25 3.02; H30 5.17 -0.56 3.60; H31 5.13 -0.88 1.86; C32 3.20 -1.12 2.87; H33 2.86 -1.31 3.91; H34 2.91 -0.07 2.67; C35 2.40 -2.06 1.98; C36 0.89 -1.99 2.19; H37 0.67 -1.79 3.26; C38 0.40 -3.39 1.87; H39 -0.51 -3.73 2.38; C40 1.53 -4.29 1.80; H41 1.52 -5.26 2.31; C42 2.77 -3.45 1.83; H43 3.68 -3.85 2.30; Al(s) -1.78 1.59 -0.06; Al(s) 0.51 -1.69 -0.05; Co(s) 0.53 0.80 -0.23; Co(s) -1.90 -0.95 -0.02; Al(s) -4.12 0.02 -0.03; Co(s) -4.07 -2.52 -0.09; Co(s) 2.88 -2.51 -0.02; Co(s) 0.60 -4.14 -0.05; Al(s) 2.90 -5.03 -0.09"}}, "notes": ["Whatever has over nine atoms other than H is in a wider cell than the rest. Each energy is taken against its own cell's clean slab.", "No barrier was sought between the gas and its adsorbed state."], "doubts": ["Some of these results are doubtful; see the notes after them."], "notes_on_the_results": {"doubts": ["Al(CH3CH(CH2)CH3)2(EtCp)* has a ring that lies on the slab, and holds its Al by only one carbon, so it's well on the way to splitting.", "Al(CH3CH(CH2)CH3)(EtCp)* had the program's warning on its electronic state: unconfirmed nonmagnetic state.", "Al(CH3CH(CH2)CH3)(EtCp)* has a ring that lies on the slab, and holds its Al by only one carbon, so it's well on the way to splitting."]}, "run_times": ["a search for a fragment's poses with the learned potential PET-MAD (155 atoms): 1,753 s on 16 vCPUs (AMD EPYC).", "a search for a step's saddles with the learned potential PET-MAD, 2 runs (155 atoms): 2,178 to 3,729 s each on 16 vCPUs (AMD EPYC, AMD EPYC 9755).", "rev-vdW-DF2 search for a saddle and its ends in our DFT code, with the learned potential PET-MAD choosing the steps, 3 runs (155 atoms): 969 to 4,153 s each on 16 vCPUs (AMD EPYC, AMD EPYC 9755, Intel Xeon).", "rev-vdW-DF2 relaxation of a slab in our DFT code (112 atoms): 90 s on 16 vCPUs (AMD EPYC).", "rev-vdW-DF2 single point on a slab in our DFT code, with a search for lower electronic states, 3 runs (112 to 155 atoms): 39 to 1,144 s each on 16 vCPUs (AMD EPYC, AMD EPYC 9755).", "r²SCAN+rVV10 single point on a slab in our DFT code, with a search for lower electronic states, 2 runs (112 to 155 atoms): 229 to 392 s each on 16 vCPUs (AMD EPYC, AMD EPYC 9755).", "optB88-vdW single point on a slab in our DFT code, with a search for lower electronic states, 2 runs (112 to 155 atoms): 59 to 126 s each on 16 vCPUs (AMD EPYC, AMD EPYC 9755).", "RPBE single point on a slab in our DFT code, with a search for lower electronic states, 2 runs (112 to 155 atoms): 37 to 76 s each on 16 vCPUs (AMD EPYC, AMD EPYC 9755).", "searches for saddles and their ends with a learned potential, and not DFT (155 atoms): 57 s on one shared H100.", "rev-vdW-DF2 force constants of an adsorbate by finite differences in our DFT code, 8 runs (155 atoms): 1,544 to 2,434 s each on 16 vCPUs (AMD EPYC 9755, Intel Xeon Platinum 8488C)."]}